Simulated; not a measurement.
{"formula": "Sr2Bi2O5", "space_group": "Pnma", "property": "spin–orbit splittings at the band edges", "method": {"name": "r²SCAN with spin–orbit coupling", "program": "dft", "known_error": "In our tests on 11 semiconductors with no atom heavier than tellurium, r²SCAN's split-off energies were typically 5% under the measured ones (in Carrier and Wei, arXiv:cond-mat/0403409), while its gaps are usually too narrow, and its spin splittings have had only one test against measurement (Sakano et al., arXiv:1205.3005)."}, "notes": ["The bands, and so the gap, were made self-consistent with spin–orbit coupling, with no atom moved.", "The crystal has an inversion, which with time reversal keeps every level twofold, so no band's spins are split.", "Coordinates of k are in the reciprocal axes of the conventional cell."], "caution": "The crystal's structure or ground state is in some doubt; see the notes after the results.", "structure": {"cell": {"a": 14.385, "b": 6.185, "c": 7.671}, "sites": [["Sr", "4c", 0.0533, 0.25, 0.1233], ["Sr", "4c", 0.0661, 0.25, 0.6267], ["Bi", "4c", 0.3089, 0.25, 0.369], ["Bi", "4c", 0.3161, 0.25, 0.8836], ["O", "4c", 0.258, 0.25, 0.6282], ["O", "8d", 0.0864, 0.5102, 0.3674], ["O", "8d", 0.0929, 0.511, 0.882]], "relaxed_in": "r²SCAN", "starting_structure": "a calculated one from the Materials Project"}, "values": {"r²SCAN_gap_without_the_coupling_eV": 2.67, "r²SCAN_gap_with_the_coupling_eV": 2.61, "valence_top_at": "Γ", "conduction_bottom_at": "near k = (0, 0.28, 0)", "valence_spin_splitting_meV": 0, "valence_spin_splitting_coefficient_α_eV_Å": 0, "conduction_spin_splitting_meV": 0, "conduction_spin_splitting_coefficient_α_eV_Å": 0}, "ground_state": {"method": "r²SCAN", "program": "dft", "energy_above_hull_meV_per_atom": 0, "magnetic_order": "none"}, "notes_on_the_results": {"notes": ["Without the coupling, neither edge is a threefold level that lies clear of the other bands, so no split-off energy is given.", "The remaining notes are on the crystal's structure and ground state.", "Learned potentials relaxed some other structures of this formula and put them higher, and DFT didn't calculate them, so one may still be lower.", "Without spin–orbit coupling, a wide gap in r²SCAN of an oxide of Bi is typically within about 10% of the measured edge of absorption."]}, "run_times": {"this_property": ["r²SCAN+SOC single point with band energies (36 atoms, 18 k-points, with a search for the band edges): 50 min on 16 vCPUs (Intel Xeon)."]}}